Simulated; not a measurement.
{"formula": "RhGeSbO6", "space_group": "P-31c", "property": "relaxed structure and formation energy", "method": {"name": "r²SCAN", "program": "dft", "known_error": "On oxides and halides in our tests, it missed measured formation enthalpies by 0.07 eV per atom and volumes by 1% on average. Its competing phases and elements may have used any of our builds. Put on one zero, their energies agreed within 0.13 meV per atom in nine of ten, but about one magnetic run in fifty ended in another state."}, "notes": ["A learned potential took the relaxation's first steps, and DFT finished it. No distortion of lower symmetry was looked for, except any that an order of spins or orbitals brings, so the crystal may be unstable against one.", "The values with spin–orbit coupling rest on a further run, with no atom moved. All the others leave it out.", "The hull is built from a list of measured and predicted phases of these elements, in the same method. Most of those were relaxed by a learned potential and then loosely by DFT, which in a few left the potential's cell as it was.", "In our tests the cohesive energies of 22 transition metals missed by 0.4 eV per atom on average, and a compound carries its elements' errors in proportion.", "Our list of phases has no other structure of this formula, so none was compared.", "In our tests on compounds of Rh, Ir, Pd, Pt or Au with oxygen or a halogen, the gap in r²SCAN was typically 30 to 50% narrower than HSE06's, which may itself be too wide."], "values": {"formation_energy_eV_per_atom": -1.383, "energy_above_hull_meV_per_atom": 93, "cohesive_energy_eV_per_atom": 4.59, "band_gap_eV": 1.33, "gap_is_direct": false, "least_direct_gap_eV": 1.4, "density_g_per_cm3": 6.95, "volume_Å3_per_atom": 10.44, "magnetic_order": "none", "formation_energy_with_spin_orbit_eV_per_atom": -1.38, "band_gap_with_spin_orbit_eV": 1.34, "least_direct_gap_with_spin_orbit_eV": 1.42, "dimensions_of_bonding": 3, "is_polar": false, "nearest_neighbours_Å": {"Ge–O": 1.89, "Sb–O": 1.98, "Rh–O": 2.08}, "neighbours": {"Rh": "6 O at 2.08 Å [RhO₆ octahedron, angles 86 to 94°]", "Ge": "6 O at 1.89 Å [GeO₆ octahedron, angles 85 to 93°]", "Sb": "6 O at 1.98 Å [SbO₆ octahedron, angles 81 to 95°]", "O": "1 Ge at 1.89 Å, 1 Sb at 1.98 Å and 1 Rh at 2.08 Å"}, "shortest_distances_of_other_pairs_Å": {"Ge–Sb": 2.9, "Rh–Ge": 3.61, "Rh–Sb": 3.61}, "lowest_mixture_of_other_formulas": [{"formula": "RhSbO4", "space_group": "I4_1md", "share_of_atoms": 0.667, "formation_energy_eV_per_atom": -1.304, "structure_is_from": "the Materials Project"}, {"formula": "GeO2", "space_group": "P4_2/mnm", "share_of_atoms": 0.333, "formation_energy_eV_per_atom": -1.818, "structure_is_from": "the Materials Project"}], "energy_above_that_mixture_meV_per_atom": 93}, "structure": {"cell": {"a": 5.024, "c": 8.596}, "sites": [["Rh", "2b", 0, 0, 0], ["Ge", "2c", "1/3", "2/3", 0.25], ["Sb", "2d", "2/3", "1/3", 0.25], ["O", "12i", 0.0133, 0.3553, 0.1297]], "relaxed_in": "r²SCAN", "before_relaxation": {"source": "a calculated one from the Alexandria database", "space_group": "P-31c", "cell": {"a": 5.094, "c": 8.712}, "sites": [["Rh", "2b", 0, 0, 0], ["Ge", "2c", "1/3", "2/3", 0.25], ["Sb", "2d", "2/3", "1/3", 0.25], ["O", "12i", 0.0131, 0.3555, 0.129]]}}, "notes_on_the_results": {"notes": ["Through its 6 O, Rh shares corners with 6 Ge and 6 Sb. Through its 6 O, Ge shares edges with 3 Sb, and corners with 6 Rh. Through its 6 O, Sb shares edges with 3 Ge, and corners with 6 Rh.", "The formation energy is relative to fcc Rh, diamond Ge, rhombohedral Sb and O₂ molecules.", "No moments survive from a start with parallel spins.", "The band gap is indirect, from a point near k = (0.66, −0.33, 0.13) to M. The least direct gap lies at M. Here k is in the reciprocal axes of the conventional cell."]}, "run_times": {"relaxation_and_ground_state": ["The learned potential PET-MAD, first guess at the structure, which DFT may not use (18 atoms): 13 s on 4 vCPUs (AMD EPYC).", "r²SCAN single point, 3 runs (18 atoms): from 7 s (48 k-points) to 20 s (320 k-points) on 4 vCPUs (AMD EPYC), summing to 44 s.", "r²SCAN relaxation (18 atoms, 75 k-points, 5 steps): 15 s on 4 vCPUs (AMD EPYC).", "r²SCAN single point with band energies, 3 runs (18 atoms, 75 k-points): from 13 s (bands at 30 k-points) to 18 s (bands at 51 k-points) on 4 vCPUs (AMD EPYC), summing to 47 s.", "r²SCAN+SOC single point with band energies (18 atoms, 48 k-points, bands at 11 k-points): 10 s on 16 vCPUs (AMD EPYC).", "Together these used 11 vCPU-minutes."]}}